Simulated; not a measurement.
{"formula": "Hf6MnZn5", "space_group": "Immm", "property": "electric field gradients and quadrupole couplings", "method": {"name": "r²SCAN", "program": "dft", "known_error": "In our tests on 74 crystals, 83 quadrupole couplings of various elements lay typically 10% from the measured ones, and within 25% four times in five, though small ones can be far off."}, "notes": ["The gradients are for atoms at rest. Vzz is the tensor's principal value of largest size. A coupling is the size of eQVzz/h, for the isotope's tabulated quadrupole moment Q (Stone, IAEA, INDC(NDS)-0833, 2021). A site's number counts its element's sites in the structure's order.", "Spin–orbit coupling is left out, which can move the gradients at and beside Hf. In our tests it moved some heavy elements' by next to nothing, and Bi's in Bi₂Se₃ by over half."], "caution": "Some of these results are doubtful; see the notes after them.", "values": {"sites": {"Hf1": {"Vzz_1e21_V_per_m2": -11.8, "asymmetry": 0.14, "isotope": "177Hf", "quadrupole_coupling_size_MHz": 959, "highest_NQR_line_MHz": 205}, "Hf2": {"Vzz_1e21_V_per_m2": -6.09, "asymmetry": 0.43, "isotope": "177Hf", "quadrupole_coupling_size_MHz": 496, "highest_NQR_line_MHz": 104}, "Mn": {"Vzz_1e21_V_per_m2": -0.8, "asymmetry": 0.58, "Vzz_axis": "along a", "isotope": "55Mn", "quadrupole_coupling_size_MHz": 6.39, "highest_NQR_line_MHz": 1.81}, "Zn1": {"Vzz_1e21_V_per_m2": -0.68, "asymmetry": 0.38, "isotope": "67Zn", "quadrupole_coupling_size_MHz": 1.99, "highest_NQR_line_MHz": 0.582}, "Zn2": {"Vzz_1e21_V_per_m2": -0.68, "asymmetry": 0.92, "isotope": "67Zn", "quadrupole_coupling_size_MHz": 2.0, "highest_NQR_line_MHz": 0.537}, "Zn3": {"Vzz_1e21_V_per_m2": 0.34, "asymmetry": 0.66, "isotope": "67Zn", "quadrupole_coupling_size_MHz": 1.01, "highest_NQR_line_MHz": 0.283}}}, "structure": {"cell": {"a": 4.615, "b": 6.534, "c": 13.777}, "sites": [["Hf", "4g", 0, 0.2407, 0], ["Hf", "8l", 0, 0.256, 0.3378], ["Mn", "2b", 0, 0.5, 0.5], ["Zn", "2c", 0.5, 0.5, 0], ["Zn", "4i", 0, 0, 0.1713], ["Zn", "4j", 0.5, 0, 0.3334]], "relaxed_in": "r²SCAN", "starting_structure": "a calculated one from the Alexandria database"}, "ground_state": {"method": "r²SCAN", "program": "dft", "energy_above_hull_meV_per_atom": 22, "magnetic_order": "none"}, "notes_on_the_results": {"notes": ["By Löwdin's projections, Mn's d orbitals hold 5.98 electrons, and dxy + dx²−y² − (dxz + dyz)/2 − dz² is 0.00, with z along the axis of Vzz. These counts move charge from anions to cations, so they compare only between sites with like neighbours, and to about 0.03 electron. A positive imbalance makes Vzz more positive, but uneven p orbitals, which aren't counted, often outweigh it.", "At Hf1, Hf2, Zn1, Zn2 and Zn3, a coarser mesh of k-points may change the gradient by up to a quarter, or by 0.04 × 10²¹ V/m² where it is small.", "Where the asymmetry is near 1, Vzz's sign and axis say little."]}, "run_times": {"this_property": ["r²SCAN single point with electric field gradients, 2 runs (12 atoms): 18 s (480 k-points) and 28 s (960 k-points) on 16 vCPUs (AMD EPYC).", "r²SCAN single point (12 atoms, 480 k-points): 33 s on 16 vCPUs (AMD EPYC).", "Together these used 21 vCPU-minutes."]}}